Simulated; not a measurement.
{"formula": "Sn5Te7", "space_group": "C2/m", "property": "band gap", "method": {"name": "HSE06, without phonons or spin–orbit coupling, but for the values that name the coupling", "program": "dft", "known_error": "In our tests HSE06 closed several narrow gaps, of up to 0.3 eV, and an optical one of 0.75 eV. A zero can also be false where the real crystal has a lower symmetry."}, "notes": ["The calculation keeps the crystal's symmetry, so it could miss a gap that needs orbitals or charges to order, or atoms to pair."], "caution": "The crystal's structure or ground state is in some doubt; see the notes after the results.", "structure": {"cell": {"a": 14.031, "b": 4.31, "c": 13.247, "beta": 103.44}, "sites": [["Sn", "2a", 0, 0, 0], ["Sn", "4i", 0.1275, 0, 0.4405], ["Sn", "4i", 0.3294, 0, 0.1781], ["Te", "2d", 0, 0.5, 0.5], ["Te", "4i", 0.0187, 0, 0.7834], ["Te", "4i", 0.2689, 0, 0.6447], ["Te", "4i", 0.3477, 0, 0.9566]], "relaxed_in": "r²SCAN+rVV10", "starting_structure": "a calculated one from the Alexandria database"}, "values": {"band_gap_eV": 0.0, "band_gap_with_spin_orbit_eV": 0.0}, "ground_state": {"method": "r²SCAN+rVV10", "program": "dft", "energy_above_hull_meV_per_atom": 42, "band_gap_eV": 0.0, "band_gap_with_spin_orbit_eV": 0.0, "magnetic_order": "none"}, "notes_on_the_results": {"notes": ["When HSE06 is made self-consistent with spin–orbit coupling, there is still no gap.", "The remaining notes are on the crystal's structure and ground state.", "Another structure of this formula, one built by analogy with a form of Sn₄SbTe₇, in space group P-3m1, lies 42 meV per atom below the crystal."]}, "run_times": {"this_property": ["HSE06 single point with band energies (12 atoms, 40 k-points, bands at 8 k-points): 4.5 min on 32 vCPUs (Intel Xeon).", "r²SCAN+SOC single point with band energies (12 atoms, 80 k-points, with a search for the band edges over many further k-points): 54 s on 16 vCPUs (AMD EPYC).", "HSE06+SOC single point with band energies (12 atoms, 40 k-points, bands at 3 k-points): 60 min on 32 vCPUs (AMD EPYC).", "r²SCAN single point (12 atoms, 36 k-points): 11 s on 4 vCPUs (AMD EPYC).", "r²SCAN single point (12 atoms, 240 k-points): 16 s on 16 vCPUs (AMD EPYC).", "r²SCAN single point with band energies (12 atoms, 120 k-points, bands at 177 k-points): 32 s on 16 vCPUs (AMD EPYC).", "Together these used 35 vCPU-hours."]}}